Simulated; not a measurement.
{"formula": "SrBiS2F", "space_group": "P4/nmm", "property": "large polarons", "method": {"name": "r²SCAN+rVV10, by Fröhlich's model and Feynman's solution of it, from the band masses, the Born charges and the vibrations at Γ, with the response to a field in r²SCAN", "program": "dft", "known_error": "In our tests on six simple semiconductors and halides, the electrons' coupling lay within 20% of the value that follows from measurements in five (listed by Devreese, arXiv:cond-mat/0004497) and was half of it in CuCl (whose measured phonon we took from memory), and holes, edges of d or f bands and compounds of Pb, Bi or Po weren't tested."}, "notes": ["The values leave out spin–orbit coupling.", "The remaining notes are on the crystal's structure and ground state.", "The ground state's two gaps alone don't show whether spin–orbit coupling has inverted the bands.", "Without spin–orbit coupling, the gap in r²SCAN+rVV10 of a compound of Pb, Bi or Po can be far wider than the real one, as it is in PbTe and Bi₂Te₃.", "With spin–orbit coupling a gap in r²SCAN+rVV10 is usually too narrow, unless the bands are inverted, so it needn't be nearer the real one than the gap without."], "caution": "Some of these results are doubtful; see the notes after them.", "structure": {"origin_choice": 2, "cell": {"a": 4.03, "c": 13.905}, "sites": [["Sr", "2c", 0.25, 0.25, 0.1031], ["Bi", "2c", 0.25, 0.25, 0.6315], ["S", "2c", 0.25, 0.25, 0.3892], ["S", "2c", 0.25, 0.25, 0.81], ["F", "2a", 0.75, 0.25, 0]], "relaxed_in": "r²SCAN+rVV10", "starting_structure": "a measured one from the Crystallography Open Database"}, "values": {"electron_frohlich_coupling": null, "electron_polaron_binding_meV": null, "electron_polaron_mass_m_e": null, "hole_frohlich_coupling": null, "hole_polaron_binding_meV": null, "hole_polaron_mass_m_e": null, "mean_longitudinal_polar_phonon_meV": null}, "ground_state": {"method": "r²SCAN+rVV10", "program": "dft", "energy_above_hull_meV_per_atom": 0, "magnetic_order": "none"}, "notes_on_the_results": {"notes": ["A vibration at Γ is imaginary, at 70i cm⁻¹, so the crystal would distort. That vibration's kinetic energy is 83% S and 16% Bi. The model can't be solved with that vibration. ε∞, which doesn't depend on the vibrations, is 10.52."]}, "run_times": {"this_property": ["r²SCAN+rVV10 finite-difference Γ-point phonons with their ground state (10 atoms, 128 k-points): 6.9 min on 16 vCPUs (AMD EPYC).", "r²SCAN DFPT permittivity and Born charges with their ground state (10 atoms, 128 k-points, 672-point k-mesh for the field's response in a reduced basis): 2.8 min on 16 vCPUs (AMD EPYC).", "r²SCAN+rVV10 single point with band energies, 2 runs (10 atoms, 36 k-points, bands at 99 k-points): 5 to 10 s each on 16 vCPUs (AMD EPYC).", "r²SCAN+rVV10 single point with band energies, 2 runs (10 atoms, 36 k-points, bands at 1 k-point): 7 s each on 4 vCPUs (AMD EPYC).", "Together these used 2.7 vCPU-hours."]}}